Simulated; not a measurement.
{"formula": "In2Te5", "space_group": "Cc", "property": "phonon spectrum", "method": {"name": "harmonic phonons by finite displacements in r²SCAN+rVV10", "program": "The DFT code for the forces and phonopy 4.13 for the interpolation, with our own scripts for the force constants and sums", "known_error": "In our tests of r²SCAN on insulators without moments, the highest optical frequency at Γ, without any longitudinal shift, was typically 1.3% from the measured one (91 crystals) and the entropy at 298 K 1.2% (62), with nine in ten within about 6 and 4%, but one soft polar mode was 30% too low."}, "notes": ["The force constants are from frozen waves at 6 distinct wavevectors, on a superlattice that is at least 8 Å across. One 10.5 Å across wasn't run, since it might have passed our limits on one calculation's memory, time or number of runs.", "The LO–TO splitting is from Born charges and ε∞ found by perturbation theory with r²SCAN.", "The sums over the modes are given whether or not the crystal survives to each temperature, and leave out anharmonicity and thermal expansion.", "An instability between the calculated wavevectors could be missed, as could a weak one to a uniform strain.", "The Debye temperature is that of a Debye spectrum with the same mean frequency, and can lie far from the usual one, which rests on the sound waves.", "The dispersion's lines are in the reciprocal axes of the conventional cell, and run from Γ up to the wave that doubles the primitive cell. A point with * is interpolated, which is least sure for the lowest branches, and can make a real mode imaginary. At ζ = 0 the longitudinal modes have their shift for that direction. On a superlattice under 10 Å across, a low mode with * can be off by half or more, as one was in our test of HfVGe.", "Wavevectors q are in the reciprocal axes of the conventional cell. After ≡ comes the shortest equivalent one.", "The values leave out spin–orbit coupling.", "The remaining notes are on the crystal's structure and ground state.", "Without spin–orbit coupling, a narrow gap in r²SCAN+rVV10 of a compound of Sb, Te, Hg or Tl can be too wide as well as too narrow."], "caution": "Some of these results are doubtful; see the notes after them.", "values": {"has_imaginary_modes": false, "highest_frequency_cm-1": 205, "optical_frequencies_at_gamma_cm-1": [18, 20, 32, 34, 34, 36, 37, 39, 40, 49, 51, 51, 66, 66, 69, 83, 83, 92, 94, 108, 109, 114, 116, 125, 125, 130, 132, 139, 139, 139, 142, 143, 144, 159, 168, 193, 193, 203, 204], "frequencies_at_zone_boundary_cm-1": {"q = (0, 0, 1/2)": [12, 12, 14, 14, 24, 24, 35, 35, 37, 37, 38, 38, 51, 51, 59, 59, 68, 68, 83, 83, 94, 94, 109, 109, 115, 115, 125, 125, 131, 131, 139, 139, 142, 142, 143, 143, 167, 167, 193, 193, 203, 203], "q = (1, 0, 1/2) ≡ (0, 1, 1/2)": [22, 22, 24, 24, 30, 30, 33, 33, 37, 37, 43, 43, 51, 51, 59, 59, 64, 64, 88, 88, 94, 94, 105, 105, 116, 116, 126, 126, 130, 130, 138, 138, 143, 143, 145, 145, 162, 162, 196, 196, 204, 204], "q = (1, 0, 0) ≡ (0, 1, 0)": [23, 24, 24, 24, 27, 30, 33, 34, 36, 36, 42, 45, 47, 52, 53, 63, 65, 67, 87, 89, 92, 94, 104, 106, 116, 117, 126, 127, 130, 131, 138, 139, 141, 143, 143, 149, 157, 166, 194, 199, 203, 205], "q = (1/2, 1/2, 0)": [38, 40, 41, 42, 42, 44, 45, 46, 49, 51, 60, 61, 68, 68, 70, 72, 73, 75, 83, 85, 86, 87, 105, 106, 116, 116, 118, 118, 133, 134, 134, 135, 136, 138, 161, 163, 163, 164, 190, 190, 192, 193], "q = (1/2, 1/2, 1/2)": [39, 40, 41, 42, 42, 44, 44, 45, 50, 51, 57, 62, 68, 69, 71, 72, 74, 74, 83, 84, 86, 87, 105, 106, 116, 116, 118, 118, 132, 134, 134, 135, 137, 138, 162, 162, 164, 164, 190, 190, 192, 193]}, "dispersion_cm-1": {"(ζ, 0, 0)": {"ζ = 0": [0, 0, 0, 18, 20, 33, 34, 36, 36, 38, 39, 40, 51, 51, 66, 66, 69, 83, 83, 91, 92, 95, 108, 109, 116, 118, 125, 125, 130, 132, 139, 139, 142, 143, 144, 156, 159, 168, 193, 193, 203, 204], "ζ = 1/2*": [37, 38, 40, 40, 44, 44, 47, 48, 50, 51, 60, 61, 67, 69, 70, 71, 72, 75, 84, 84, 86, 86, 105, 106, 115, 116, 118, 118, 133, 134, 134, 134, 137, 138, 161, 163, 163, 164, 190, 191, 192, 193], "ζ = 1": [23, 24, 24, 24, 27, 30, 33, 34, 36, 36, 42, 45, 47, 52, 53, 63, 65, 67, 87, 89, 92, 94, 104, 106, 116, 117, 126, 127, 130, 131, 138, 139, 141, 143, 143, 149, 157, 166, 194, 199, 203, 205]}, "(0, ζ, 0)": {"ζ = 0": [0, 0, 0, 18, 20, 32, 33, 34, 36, 37, 39, 40, 49, 51, 51, 66, 66, 69, 83, 85, 92, 94, 108, 114, 114, 116, 125, 125, 130, 132, 139, 139, 139, 143, 143, 146, 159, 168, 193, 200, 203, 204], "ζ = 1/2*": [13, 14, 21, 22, 27, 31, 32, 34, 35, 36, 40, 42, 48, 51, 52, 65, 66, 68, 85, 86, 92, 94, 106, 110, 115, 116, 126, 126, 130, 131, 139, 139, 140, 143, 143, 148, 158, 167, 194, 200, 203, 204], "ζ = 1": [23, 24, 24, 24, 27, 30, 33, 34, 36, 36, 42, 45, 47, 52, 53, 63, 65, 67, 87, 89, 92, 94, 104, 106, 116, 117, 126, 127, 130, 131, 138, 139, 141, 143, 143, 149, 157, 166, 194, 199, 203, 205]}, "(0, 0, ζ)": {"ζ = 0": [0, 0, 0, 18, 20, 32, 33, 34, 36, 37, 39, 40, 49, 51, 51, 66, 66, 69, 83, 83, 92, 95, 109, 109, 114, 116, 125, 125, 130, 132, 139, 139, 141, 142, 143, 144, 166, 168, 193, 193, 203, 204], "ζ = 1/4*": [7, 7, 13, 17, 18, 32, 34, 34, 36, 37, 38, 39, 51, 51, 52, 64, 67, 69, 83, 83, 92, 94, 109, 109, 114, 116, 125, 125, 130, 132, 139, 139, 141, 142, 143, 143, 167, 168, 193, 193, 203, 203], "ζ = 1/2": [12, 12, 14, 14, 24, 24, 35, 35, 37, 37, 38, 38, 51, 51, 59, 59, 68, 68, 83, 83, 94, 94, 109, 109, 115, 115, 125, 125, 131, 131, 139, 139, 142, 142, 143, 143, 167, 167, 193, 193, 203, 203]}}, "density_of_states": {"bin_width_cm-1": 20, "percent_of_modes": [2, 14, 13, 12, 11, 9, 16, 7, 6, 8, 2]}, "mean_frequency_cm-1": 99, "mean_frequency_by_element_cm-1": {"In": 111, "Te": 94}, "debye_temperature_of_the_mean_frequency_K": 189, "widest_gap_cm-1": 20, "branch_groups": [{"branches": 22, "range_cm-1": [0, 96], "kinetic_energy_percent": {"Te": 76, "In": 24}}, {"branches": 16, "range_cm-1": [103, 168], "kinetic_energy_percent": {"Te": 74, "In": 26}}, {"branches": 4, "range_cm-1": [188, 205], "kinetic_energy_percent": {"In": 61, "Te": 39}}], "zero_point_energy_meV_per_atom": 18.3, "vibrational_free_energy_meV_per_atom": {"50 K": 16, "100 K": 7, "200 K": -25, "298 K": -70, "600 K": -250, "1000 K": -549}, "vibrational_entropy_J_per_K_mol_atoms": {"50 K": 10.8, "100 K": 23.0, "200 K": 38.5, "298 K": 48.1, "600 K": 65.3, "1000 K": 78.0}, "isochoric_heat_capacity_J_per_K_mol_atoms": {"50 K": 13.9, "100 K": 20.6, "200 K": 23.7, "298 K": 24.4, "600 K": 24.8, "1000 K": 24.9}, "isochoric_specific_heat_at_298_K_J_per_g_K": 0.197, "mean_on_site_force_constant_N_per_m": {"In": 110, "Te": 82}, "rms_displacement_along_one_axis_at_298_K_Å": {"In": 0.164, "Te": 0.155}, "rms_displacement_along_one_axis_at_0_K_Å": {"In": 0.047, "Te": 0.045}, "rms_displacement_by_axis_at_298_K_Å": {"In": {"a": 0.142, "b": 0.183, "c": 0.164}, "Te": {"a": 0.143, "b": 0.174, "c": 0.147}}}, "structure": {"cell": {"a": 4.333, "b": 16.617, "c": 13.64, "beta": 91.17}, "sites": [["In", "4a", 0, 0.0026, 0], ["In", "4a", 0.0111, 0.3845, 0.1692], ["Te", "4a", 0.0116, 0.0102, 0.7115], ["Te", "4a", 0.024, 0.3065, 0.5897], ["Te", "4a", 0.4674, 0.3408, 0.4366], ["Te", "4a", 0.4879, 0.2701, 0.7404], ["Te", "4a", 0.4957, 0.1026, 0.458]], "relaxed_in": "r²SCAN+rVV10", "starting_structure": "a calculated one from the Materials Project"}, "ground_state": {"method": "r²SCAN+rVV10", "program": "dft", "energy_above_hull_meV_per_atom": 0, "magnetic_order": "none"}, "notes_on_the_results": {"notes": ["The optical frequencies at Γ are without the shift of the longitudinal modes, which takes none above the highest.", "The zone's boundary is listed only where a wave doubles the cell. The softest mode there has 70% of its kinetic energy on Te and 30% on In.", "The displacements are rough, since they rest on long waves that slide layers, chains or molecules past one another."]}, "run_times": {"this_property": ["r²SCAN+rVV10 single point, 190 runs: from 12 s (14 atoms, 64 k-points) to 1.7 min (28 atoms, 32 k-points) on 16 vCPUs, summing to 2.0 h.", "r²SCAN DFPT permittivity and Born charges with their ground state (14 atoms, 81 k-points, 300-point k-mesh for the density and further k-points of its own for the field's response): 7.0 min on 16 vCPUs (AMD EPYC).", "phonopy, phonon spectrum and thermal properties from given force constants (14 atoms): 5 s on 4 vCPUs (AMD EPYC).", "phonopy, phonon density of states from given force constants (14 atoms): 3 s on 4 vCPUs (AMD EPYC).", "phonopy, phonon dispersion from given force constants (14 atoms): 2 s on 4 vCPUs (AMD EPYC).", "Together these used 34 vCPU-hours."]}}